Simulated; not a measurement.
{"formula": "AlCl4", "space_group": "C2/m", "property": "refractive index and optical absorption", "method": {"name": "r²SCAN+rVV10 by independent particles, moved to HSE06's gap, without excitons, local fields, phonons or spin–orbit coupling", "program": "dft", "known_error": "In our tests on 54 crystals with direct gaps over 1.2 eV, it missed the refractive index measured below the gap by 3% on average, while Abbe numbers were about a quarter too high, and absorption near the edge was often only half the measured."}, "notes": ["Local fields would lower the index and the absorption most for light polarised perpendicular to its layers. In our tests on four layered semiconductors, that index less the one within the layers was 0.2 to 0.6 too high, so a large birefringence may be half the real one, and a small one many times too small or of the wrong sign.", "The onsets rest on HSE06's gap, which is too narrow in such halides, and leave out excitons, which lower a real edge and so take back part of that error. In our tests on five, that gap lay from 1.5 eV under the measured edge of absorption to 0.3 above it.", "Coordinates of k are in the reciprocal axes of the conventional cell.", "The remaining notes are on the crystal's structure and ground state.", "The gap of a halide in r²SCAN+rVV10 is typically 25 to 35% too narrow, by our tests."], "caution": "Some of these results are doubtful; see the notes after them.", "values": {"refractive_index_at_long_wavelengths": 1.66, "electronic_permittivity": 2.76, "refractive_index_at_589_nm": 1.68, "refractive_index_at_589_nm_by_polarisation": {"nearly perpendicular to the ab plane": 1.64, "along b": 1.65, "at 9° from a": 1.75}, "birefringence_at_long_wavelengths": 0.104, "birefringence_at_589_nm": 0.11, "abbe_number": 53, "onset_of_direct_absorption_at_1_per_μm_eV": 4.98, "onset_above_band_gap_eV": 0.87, "onset_of_direct_absorption_at_10_per_μm_eV": 7.98, "direct_absorption_at_589_nm_per_μm": 0, "efficiency_of_an_ideal_solar_cell_0.5_μm_thick_by_direct_absorption_percent": 0.0}, "structure": {"cell": {"a": 5.929, "b": 10.241, "c": 8.889, "beta": 100.37}, "sites": [["Al", "4g", 0, 0.1673, 0], ["Cl", "4i", 0.1029, 0, 0.8495], ["Cl", "4i", 0.3381, 0, 0.5157], ["Cl", "8j", 0.1386, 0.3209, 0.8477]], "relaxed_in": "r²SCAN+rVV10", "starting_structure": "a calculated one from the Open Quantum Materials Database"}, "ground_state": {"method": "r²SCAN+rVV10", "program": "dft", "energy_above_hull_meV_per_atom": 33, "magnetic_order": "none"}, "notes_on_the_results": {"notes": ["Every transition is moved up by 1.26 eV, which makes the least direct gap 4.11 eV, as in HSE06. That is also its band gap.", "The transition across r²SCAN+rVV10's least direct gap, at the zone-boundary point k = (0.5, 0.5, 0), is weak: its Kane energy 2|p|²/m is 0.02 eV, as a mean over polarisations. No transition at that point up to 3.0 eV higher has a mean Kane energy of 1 eV.", "Direct absorption that is under 1 per μm, but can still matter in a thick piece, begins at the least direct gap of 4.11 eV.", "Some polarisation reaches 1 per μm at 4.12 eV, but from 4.26 to 4.88 eV none does, and only at 7.03 eV do they all. The first polarisation lies at 32° from c and the last perpendicular to the bc plane, 56° apart. In between, the strongest absorption falls back to 0.23 per μm, at 4.54 eV.", "Up to 11 eV, the mean ε₂, smoothed by 0.1 eV, has peaks of 0.25 at 5.8 eV, 2.7 at 9.1 eV and 4.1 at 9.8 eV.", "A weaker band lies below the main absorption, and the onset at 1 per μm may be either's."]}, "run_times": {"this_property": ["HSE06 single point with band energies (10 atoms, 45 k-points, bands at 7 k-points): 12 s on 16 vCPUs (AMD EPYC).", "r²SCAN+rVV10 single point with independent-particle optics (10 atoms, 75 k-points, 80 bands, k·p interpolation between the k-points): 34 s on 4 vCPUs (Intel Xeon).", "r²SCAN+rVV10 single point with independent-particle optics (10 atoms, 75 k-points, 1 k-point for the optics, 22 empty bands): 17 s on 4 vCPUs (Intel Xeon).", "Together these used 6.6 vCPU-minutes."]}}